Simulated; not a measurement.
{"formula": "ScTi2Co2", "space_group": "P4/mbm", "property": "magnetic ground state among collinear orders", "method": {"name": "r²SCAN", "program": "dft", "known_error": "On metals of V to Ni other than oxides and halides in our tests, it told rightly whether a magnet has a net moment or is an antiferromagnet in 82 of 96, made strong magnets' net moments 14% too large on average, and gave moments to 13 of 22 that have no magnetic order. Its competing phases and elements may have used any of our builds. Put on one zero, their energies agreed within 0.13 meV per atom in nine of ten, but about one magnetic run in fifty ended in another state."}, "notes": ["The moments are spins alone, and a site's is that within a sphere whose radius is about 0.4 of its atom's shortest bond.", "r²SCAN puts the magnetic metals Cr, Fe and Co too low in energy beside many of their compounds, so one that has been made can seem unstable, most of all where that element is among its competing phases.", "Plain r²SCAN's moments in the antiferromagnetic metals that we tested were about right where the measured ones are large, but 1 to 2 μB too high where those are about 2 μB or less. Plain r²SCAN also gives moments, small or large, to many metals that have no magnetic order."], "caution": "Some of these results are doubtful; see the notes after them.", "structure": {"cell": {"a": 7.126, "c": 2.975}, "sites": [["Sc", "2a", 0, 0, 0], ["Ti", "4h", 0.1538, 0.6538, 0.5], ["Co", "4g", 0.3639, 0.8639, 0]], "relaxed_in": "r²SCAN", "starting_structure": "a calculated one from the Alexandria database"}, "values": {"magnetic_order": "antiferromagnetic", "kind_of_order_is_decided_in_this_method": true, "net_moment_μB_per_formula_unit": 0.0, "site_moments_μB": {"Ti": [0.04, -0.04], "Co": [0.99, -0.99]}, "list_of_orders": [{"order": "the ground state's order (spins opposed in none of the Co–Co pairs at 2.74 Å, none at 2.97 Å and all at 3.92 Å)", "energy_meV_per_magnetic_atom": -36}, {"order": "spins opposed in all of the Co–Co pairs at 2.74 Å, none at 2.97 Å and half at 3.92 Å (0.8 μB on Co)", "energy_meV_per_magnetic_atom": -12.2}, {"order": "spins opposed in none of the Co–Co pairs at 2.74 Å, all at 2.97 Å and all at 3.92 Å", "energy_meV_per_magnetic_atom": -4.0}, {"order": "parallel spins (0.2 μB on Ti and 0.6 μB on Co)", "energy_meV_per_magnetic_atom": 0}]}, "ground_state": {"method": "r²SCAN", "program": "dft", "energy_above_hull_meV_per_atom": 192}, "notes_on_the_results": {"notes": ["By their coarse meshes of k-points, the list's energies can be several meV off.", "Spins are parallel out to 2.97 Å, and opposed in all of the Co–Co pairs at 3.92 Å and in none at 4.05 Å. The spins form (100) layers 1.6 to 1.9 Å apart, two up and two down.", "This is the lowest state found from 19 collinear starts. The list's distances and energies, per Co, are from rougher runs with fewer k-points, on one structure close to the final one. With the two compared states relaxed and with the full k-points, this state lies 32 meV per Co below the state without moments. The list leaves out further states, from −2.2 up."]}}